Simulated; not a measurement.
{"formula": "LaY12In3", "space_group": "P4/mmm", "property": "electric field gradients and quadrupole couplings", "method": {"name": "r²SCAN", "program": "dft", "known_error": "In our tests on 74 crystals, none a known magnet or with a U, 83 quadrupole couplings lay typically 10% from the measured ones, but small ones can be far off, and in four salts with nearly degenerate d orbitals Fe's Mössbauer splittings were mostly 1.6 to 3 times too large."}, "notes": ["The gradients are for atoms at rest. Vzz is the tensor's principal value of largest size. A coupling is the size of eQVzz/h, for the isotope's tabulated quadrupole moment Q (Stone, IAEA, INDC(NDS)-0833, 2021). A site's number counts its element's sites in the structure's order.", "Spin–orbit coupling is left out, which can move the gradients at and beside In. In our tests it moved some heavy elements' by next to nothing, and Bi's in Bi₂Se₃ by over half.", "The gradients are those of the magnetic state, whose order, uneven filling of the orbitals or slight distortion can give a site a gradient or an asymmetry that the structure's symmetry forbids. Where it makes a site's atoms differ, the largest is given. An NQR line leaves out the hyperfine field of that order, which would split it.", "The remaining notes are on the crystal's structure and ground state.", "r²SCAN can give a metal moments that are too large, or that the real one lacks, and can choose the wrong order."], "caution": "The crystal's structure or ground state is in some doubt; see the notes after the results.", "values": {"sites": {"La": {"Vzz_1e21_V_per_m2": 5.3, "asymmetry": 0.0, "isotope": "139La", "quadrupole_coupling_size_MHz": 26.4, "highest_NQR_line_MHz": 5.65}, "Y1": {"Vzz_1e21_V_per_m2": -3.81, "asymmetry": 0.0}, "Y2": {"Vzz_1e21_V_per_m2": -0.56, "asymmetry": 0.0}, "Y3": {"Vzz_1e21_V_per_m2": -0.56, "asymmetry": 0.0}, "Y4": {"Vzz_1e21_V_per_m2": -1.15, "asymmetry": 0.08}, "Y5": {"Vzz_1e21_V_per_m2": -0.58, "asymmetry": 0.28}, "In1": {"Vzz_1e21_V_per_m2": -0.7, "asymmetry": 0.0, "Vzz_axis": "along c", "isotope": "115In", "quadrupole_coupling_size_MHz": 13.0, "highest_NQR_line_MHz": 2.17}, "In2": {"Vzz_1e21_V_per_m2": 2.16, "asymmetry": 0.0, "Vzz_axis": "along c", "isotope": "115In", "quadrupole_coupling_size_MHz": 40.3, "highest_NQR_line_MHz": 6.72}}}, "structure": {"cell": {"a": 4.961, "c": 19.754}, "sites": [["La", "1a", 0, 0, 0], ["Y", "1c", 0.5, 0.5, 0], ["Y", "1d", 0.5, 0.5, 0.5], ["Y", "2h", 0.5, 0.5, 0.2583], ["Y", "4i", 0, 0.5, 0.1338], ["Y", "4i", 0, 0.5, 0.3787], ["In", "1b", 0, 0, 0.5], ["In", "2g", 0, 0, 0.2561]], "relaxed_in": "r²SCAN", "starting_structure": "a calculated one from the Alexandria database"}, "ground_state": {"method": "r²SCAN", "program": "dft", "energy_above_hull_meV_per_atom": 62, "magnetic_order": "antiferromagnetic", "kind_of_order_is_decided_in_this_method": false}, "notes_on_the_results": {"notes": ["By Löwdin's projections, In1's p orbital along the axis of Vzz holds 0.92 electrons, and the two across it 0.92 each on average; In2's p orbital along the axis of Vzz holds 0.90 electrons, and the two across it 0.93 each on average. These counts move charge from anions to cations, so they compare only between sites with like neighbours, and to about 0.03 electron. In our tests an imbalance of under 0.2 electron followed the gradient poorly.", "At La, Y1, Y2, Y3, Y4 and Y5, a coarser mesh of k-points may change the gradient by up to a quarter, or by 0.04 × 10²¹ V/m² where it is small.", "The remaining notes are on the crystal's structure and ground state.", "The magnetic order is undecided, since the lowest states are too close to rank with confidence."]}, "run_times": {"this_property": ["r²SCAN single point with electric field gradients, 2 runs (32 atoms, spin-polarised): 1.7 min (72 k-points) and 2.0 min (128 k-points) on 16 vCPUs (AMD EPYC).", "r²SCAN single point (32 atoms, 98 k-points, spin-polarised): 3.0 min on 16 vCPUs (AMD EPYC).", "Together these used 1.8 vCPU-hours."]}}